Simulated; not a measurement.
{"formula": "La5Cu2Ag", "space_group": "I4/mcm", "property": "magnetic ground state among collinear orders", "method": {"name": "r²SCAN", "program": "dft", "known_error": "On metals with no moment on V to Ni or in an f shell in our tests, it told rightly whether a magnet has a net moment or is an antiferromagnet in 4 of 7, gave moments to 7 of 18 that have no magnetic order, and made weak magnets' moments several times too large. Its competing phases and elements may have used any of our builds. Put on one zero, their energies agreed within 0.13 meV per atom in nine of ten, but about one magnetic run in fifty ended in another state."}, "notes": ["The moments are spins alone, and a site's is that within a sphere whose radius is about 0.4 of its atom's shortest bond.", "A label such as La2 counts that element's sites, in the structure's order.", "The polarisation is averaged over about 0.1 eV."], "caution": "Some of these results are doubtful; see the notes after them.", "values": {"magnetic_order": "ferromagnetic", "kind_of_order_is_decided_in_this_method": false, "net_moment_μB_per_formula_unit": 2.11, "magnetisation_T": 0.11, "site_moments_μB": {"La2": 0.19, "Ag": 0.06}, "spin_polarisation_at_fermi_level_percent": 12, "list_of_orders": [{"order": "parallel spins", "energy_meV_per_magnetic_atom": 0}, {"order": "parallel spins (0.2 μB on only half of the La)", "energy_meV_per_magnetic_atom": 1.5}, {"order": "parallel spins (0.2 μB on only 1/4 of the La)", "energy_meV_per_magnetic_atom": 2.2}, {"order": "parallel spins (0.1 μB on La)", "energy_meV_per_magnetic_atom": 2.7}]}, "structure": {"cell": {"a": 7.551, "c": 16.088}, "sites": [["La", "4c", 0, 0, 0], ["La", "16l", 0.1623, 0.6623, 0.1458], ["Cu", "8h", 0.3812, 0.8812, 0], ["Ag", "4a", 0, 0, 0.25]], "relaxed_in": "r²SCAN", "starting_structure": "a calculated one from the Alexandria database"}, "ground_state": {"method": "r²SCAN", "program": "dft", "energy_above_hull_meV_per_atom": 46}, "notes_on_the_results": {"notes": ["By their coarse meshes of k-points, the list's energies can be several meV off.", "In a separate calculation of its elastic constants at 0 K, a strain lowered the structure's energy, so it came out mechanically unstable. These values are for it undistorted.", "The magnetic order is undecided, since the lowest states are too close to rank with confidence. One of them has no moments, and the values are for another. DFT often gives a metal weak moments that the real one lacks, so this one's may not be real.", "No state is clearly lower than this one, of those found from 29 collinear starts. The list's distances and energies, per magnetic atom, are from rougher runs with fewer k-points, on the structure relaxed from parallel spins. With the two compared states relaxed and with the full k-points, the best other state, which has no moments, lies 0.7 meV per magnetic atom higher. The list leaves out the state without moments, which lies at +9.5. One rougher run, whose opposed spins are slight within the atomic spheres, ended 1.4 meV per magnetic atom below parallel spins, and isn't counted among the other states. The atoms that count as magnetic here are 4/5 of the La."]}}